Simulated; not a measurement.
{"formula": "SrCuScSe3", "space_group": "Cmcm", "property": "refractive index and optical absorption", "method": {"name": "r²SCAN by independent particles, moved to HSE06's gap, without excitons, local fields, phonons or spin–orbit coupling", "program": "dft", "known_error": "In our tests on 54 crystals with direct gaps over 1.2 eV, it missed the refractive index measured below the gap by 3% on average, while Abbe numbers were about a quarter too high, and absorption near the edge was often only half the measured."}, "notes": ["The onsets share the error of HSE06's gap. In our tests on 80 compounds of Cu or Ag, HSE06 missed the measured gap by 0.35 eV on average, and was usually too narrow.", "Coordinates of k are in the reciprocal axes of the conventional cell.", "The remaining notes are on the crystal's structure and ground state.", "r²SCAN puts Cu's and Ag's filled d levels too high, so such a compound's gap is typically 0.6 to 1.1 eV too narrow, and can close."], "caution": "Some of these results are doubtful; see the notes after them.", "structure": {"cell": {"a": 3.987, "b": 13.438, "c": 10.186}, "sites": [["Sr", "4c", 0, 0.2484, 0.25], ["Cu", "4c", 0, 0.5296, 0.25], ["Sc", "4a", 0, 0, 0], ["Se", "4c", 0, 0.9249, 0.25], ["Se", "8f", 0, 0.366, 0.5573]], "relaxed_in": "r²SCAN", "starting_structure": "a calculated one, made by putting other elements into a structure from the Materials Project or the Crystallography Open Database and relaxing it with the learned potential PET-OMat"}, "values": {"refractive_index_at_long_wavelengths": 2.69, "electronic_permittivity": 7.26, "refractive_index_at_589_nm": 3.01, "refractive_index_at_589_nm_by_polarisation": {"along a": 3.03, "along b": 2.91, "along c": 3.11}, "birefringence_at_long_wavelengths": 0.151, "birefringence_at_589_nm": 0.198, "abbe_number": null, "onset_of_direct_absorption_at_1_per_μm_eV": 1.9, "onset_above_band_gap_eV": 0.35, "onset_of_direct_absorption_at_10_per_μm_eV": 2.82, "direct_absorption_at_589_nm_per_μm": 1.1, "efficiency_of_an_ideal_solar_cell_0.5_μm_thick_by_direct_absorption_percent": 17.1}, "ground_state": {"method": "r²SCAN", "program": "dft", "energy_above_hull_meV_per_atom": 0, "magnetic_order": "none"}, "notes_on_the_results": {"notes": ["Every transition is moved up by 0.67 eV, which makes the least direct gap 1.82 eV, as in HSE06. The band gap in HSE06 is 1.55 eV, and without phonons nothing is absorbed between the two.", "The transition across r²SCAN's least direct gap, at the zone-boundary point k = (0, 1, 0), is weak: its Kane energy 2|p|²/m is 0.03 eV, as a mean over polarisations (0.10 along a, 0.00 along b and 0.00 along c). The first transition at that point whose mean Kane energy is 1 eV or more lies 1.24 eV higher.", "Some polarisation reaches 1 per μm at 1.86 eV, and at 2.58 eV all of them do, a spread of 0.72 eV. By axis, it is first reached at 1.86 eV along a, 2.20 eV along b and 2.58 eV along c.", "Up to 9 eV, the mean ε₂, smoothed, has peaks of 9.9 at 3.4 eV, 9.2 at 5.4 eV and 7.6 at 7.7 eV.", "Light of 589 nm lies above the direct gap, so the index there is the real part of a complex one, which we haven't tested and which can change fast with the wavelength. The mean index rises by 0.2973 from 656 to 486 nm, for an Abbe number of 6.8, which doesn't count, since the crystal absorbs at or near those wavelengths.", "Sunlight (AM1.5G) offers 27.2 mA/cm² above the band gap of 1.55 eV, of which a film 500 nm thick on a mirror, with no reflection at its front, absorbs 15.0 by direct transitions. With only the radiative loss of a perfect absorber with that gap, a film's efficiency would be 17.1%.", "Spin–orbit coupling, which is left out, narrows the band gap by 0.05 eV, and may move the onsets by as much."]}, "run_times": {"this_property": ["HSE06 single point with band energies (12 atoms, 81 k-points, bands at 3 k-points): 56 s on 16 vCPUs (AMD EPYC).", "r²SCAN single point with independent-particle optics, 2 runs (12 atoms, 144 k-points): 30 s (1 k-point for the optics, 38 empty bands) and 12 min (72 empty bands) on 4 vCPUs (AMD EPYC).", "Together these used 66 vCPU-minutes."]}}